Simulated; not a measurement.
{"formula": "RbC4N5", "space_group": "P2_1/c", "property": "band gap under pressure", "method": {"name": "r²SCAN, from cells of slightly less and more volume with the shape and atoms relaxed, at 0 K", "program": "dft", "known_error": "In our tests of r²SCAN on nine mostly stiff crystals without moments, the gap's dE/d ln V was on average 1.0 eV from the measured one and its dE/dP 7 meV per GPa, though a soft crystal's error per GPa can be many times that."}, "notes": ["The remaining notes are on the crystal's structure and ground state.", "The gap in r²SCAN is typically 20 to 30% too narrow, by our tests."], "caution": "Some of these results are doubtful; see the notes after them.", "values": {"gap_slope_with_pressure_meV_per_GPa": -94.2, "gap_slope_with_log_volume_eV": 0.98, "least_direct_gap_slope_with_log_volume_eV": 0.67, "hydrostatic_bulk_modulus_GPa": 10.3}, "structure": {"cell": {"a": 9.424, "b": 10.64, "c": 7.069, "beta": 102.88}, "sites": [["Rb", "4e", 0.1806, 0.1486, 0.4316], ["C", "4e", 0.1922, 0.5445, 0.4852], ["C", "4e", 0.1938, 0.6764, 0.4755], ["C", "4e", 0.3075, 0.7396, 0.0478], ["C", "4e", 0.4516, 0.7367, 0.6467], ["N", "4e", 0.0765, 0.7458, 0.3923], ["N", "4e", 0.1169, 0.6346, 0.9139], ["N", "4e", 0.192, 0.064, 0.9955], ["N", "4e", 0.2548, 0.6224, 0.0066], ["N", "4e", 0.4297, 0.2182, 0.7711]], "relaxed_in": "r²SCAN", "starting_structure": "a measured one from the Crystallography Open Database"}, "ground_state": {"method": "r²SCAN", "program": "dft", "energy_above_hull_meV_per_atom": 294, "band_gap_eV": 4.15, "magnetic_order": "none"}, "notes_on_the_results": {"notes": ["With 2% less and more volume (steps of 0.02 in ln V), and the shape and atoms relaxed, the pressure changes by +0.23 and −0.19 GPa, which is a bulk modulus of 10.3 GPa. Each 1% of volume changes a by 0.26%, b by 0.10% and c by 0.75%, and the angles too.", "The r²SCAN gap changes by −20 meV when squeezed and by +19 meV when stretched, so dE/d ln V is 0.98 eV and dE/dP is −94.2 meV per GPa.", "The least direct gap changes by −14 meV when squeezed and by +13 meV when stretched, so its dE/d ln V is 0.67 eV and its dE/dP is −65.1 meV per GPa.", "A slope of under 1 eV in the volume is within the method's error, so even its sign is unsure."]}, "run_times": {"this_property": ["r²SCAN relaxation in a fixed cell, 7 runs (40 atoms, 60 k-points): from 26 s (5 steps) to 60 s (8 steps) on 16 vCPUs (AMD EPYC), summing to 5.2 min.", "r²SCAN single point with band energies, 3 runs (40 atoms, 20 k-points): from 16 s (bands at 22 k-points) to 24 s (bands at 56 k-points) on 16 vCPUs (AMD EPYC), summing to 57 s.", "Together these used 98 vCPU-minutes."]}}